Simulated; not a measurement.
{"formula": "Sc3GaO", "space_group": "Pm-3m", "property": "plasma frequency and Fermi velocity", "method": {"name": "r²SCAN", "program": "The DFT code and BoltzTraP2 26.3.1", "known_error": "In our tests on 28 metals, its plasma frequencies missed the measured ones by 13% in the median and were mostly too high, most of all in the magnets Fe and FeSn, at 1.7 and 2.6 times the measured."}, "notes": ["BoltzTraP2 interpolated the bands from 110 irreducible k-points. The sums over the Fermi surface are at 300 K, without spin–orbit coupling. The plasma frequency is Drude's, unscreened. All electrons are taken to have one mean free path λ, which isn't calculated. Correlations that make electrons heavier are left out."], "values": {"plasma_frequency_eV": 3.64, "rms_fermi_velocity_1e5_m_per_s": 3.75, "resistivity_times_mean_free_path_1e-16_ohm_m2": 14.2}, "structure": {"cell": {"a": 4.337}, "sites": [["Sc", "3c", 0, 0.5, 0.5], ["Ga", "1a", 0, 0, 0], ["O", "1b", 0.5, 0.5, 0.5]], "relaxed_in": "r²SCAN", "starting_structure": "a calculated one, made by putting other elements into a structure from the Materials Project or the Crystallography Open Database and relaxing it with the learned potential PET-OMat"}, "ground_state": {"method": "r²SCAN", "program": "dft", "energy_above_hull_meV_per_atom": 0, "magnetic_order": "none"}, "run_times": {"this_property": ["r²SCAN single point with band energies, 3 runs (5 atoms, 9×9×9 k-mesh): from 5 s (bands at 44 k-points) to 10 s (bands at 320 k-points) on 4 vCPUs (AMD EPYC), summing to 23 s.", "BoltzTraP2, band interpolation and Boltzmann transport, 2 runs (5 atoms, 3 bands): 4 s (44 irreducible k-points) and 4 s (110 irreducible k-points) on 4 vCPUs (AMD EPYC).", "Together these used 2.1 vCPU-minutes."]}}